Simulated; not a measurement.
{"material": "amorphous Zr₆₀W₄₀ oxide", "nominal_atomic_percent": {"O": 70.59, "W": 11.76, "Zr": 17.65}, "how_its_cells_were_made": "The learned potential PET-MAD-S 1.6 cooled 6 melts of about 102 atoms (starting temperature 4100 to 4500 K) at 91 to 99 K/ps, with its pressure corrected to DFT's, to 45% of their starting temperature, and then to 300 K in a few ps. VASP, in r²SCAN+rVV10 without spin, then relaxed each glass's atoms and volume at 0 K. Springs kept the hot anions from pairing. So fast a quench leaves more disorder than a real glass has, and the composition may really crystallise or unmix.", "cell": "Number 4 of 6. One cell's values scatter about the glass's.", "atoms_in_the_cell": {"O": 72, "W": 12, "Zr": 18}, "structure": {"method": "A learned potential's quench, last relaxed in r²SCAN+rVV10 by our DFT code.", "cubic_cell_side_angstrom": 11.356, "positions_angstrom": {"O": [[9.78, 9.71, 2.82], [3.76, 5.71, 6.55], [6.71, 10.71, 7.07], [6.22, 8.59, 9.09], [8.62, 8.89, 7.56], [1.92, 8.6, 1.25], [5.41, 2.19, 10.84], [10.91, 1.29, 0.08], [0.59, 5.95, 5.52], [5.92, 9.63, 4.18], [8.53, 2.39, 11.18], [1.02, 5.38, 8.29], [10.98, 3.36, 9.6], [9.99, 6.47, 7.19], [6.52, 1.01, 4.57], [6.06, 9.35, 1.53], [5.61, 3.57, 4.61], [6.16, 0.45, 2.18], [6.54, 10.99, 10.67], [8.31, 6.57, 9.32], [3.31, 2.54, 8.63], [8.25, 4.04, 8.9], [9.37, 4.83, 10.98], [7.82, 8.31, 3.16], [0.09, 8.97, 8.52], [1.12, 6.18, 0.81], [1.03, 10.86, 10.1], [1.79, 8.15, 10.16], [6.21, 5.31, 10.88], [1.67, 1.48, 4.82], [0.98, 9.27, 5.21], [9.2, 6.02, 3.85], [9.52, 7.07, 1.38], [8.61, 10.74, 4.89], [11.2, 3.81, 1.12], [6.64, 6.43, 1.68], [7.91, 4.6, 5.8], [3.64, 0.12, 10.02], [6.13, 3.66, 7.34], [1.99, 3.78, 6.35], [10.61, 1.04, 5.1], [10.1, 1.6, 2.55], [10.94, 9.23, 0.32], [4.16, 1.84, 3.02], [5.91, 6.39, 4.42], [4.43, 8.9, 10.86], [1.88, 7.55, 6.89], [3.43, 4.93, 0.11], [0.53, 11.22, 2.97], [10.86, 3.69, 4.32], [9.96, 8.3, 4.99], [1.28, 0.41, 7.56], [2.55, 2.43, 0.05], [9.94, 3.88, 7.1], [4.22, 6.92, 1.72], [10.82, 6.8, 10.07], [9.83, 0.1, 8.81], [2.88, 11.1, 1.3], [8.21, 1.69, 7.08], [8.5, 11.23, 1.24], [10.58, 10.25, 6.67], [2.31, 5.12, 2.88], [5.11, 4.07, 2.01], [3.37, 10.6, 4.46], [6.63, 6.71, 7.01], [7.67, 8.27, 11.12], [7.19, 2.69, 2.24], [1.45, 2.37, 2.56], [3.51, 7.78, 3.96], [4.23, 9.52, 6.76], [4.21, 1.22, 6.27], [0.13, 7.51, 3.04]], "W": [[0.49, 7.67, 11.25], [1.9, 5.55, 6.77], [3.75, 1.87, 10.21], [9.63, 7.61, 3.14], [5.01, 5.39, 0.9], [7.46, 7.71, 8.21], [11.33, 2.06, 3.77], [6.18, 9.31, 11.1], [10.25, 2.98, 11.19], [5.87, 2.24, 3.41], [7.91, 3.43, 7.28], [0.11, 10.78, 8.56]], "Zr": [[10.1, 5.17, 8.91], [5.23, 10.91, 5.76], [1.87, 4.07, 1.33], [5.64, 5.17, 5.89], [2.13, 7.1, 2.59], [8.02, 6.26, 0.16], [7.04, 1.29, 0.62], [10.49, 11.03, 1.32], [7.52, 10.43, 3.15], [5.67, 7.76, 3.11], [2.62, 0.5, 3.11], [2.67, 9.89, 11.15], [9.98, 5.14, 5.54], [10.73, 10.37, 4.56], [2.91, 8.84, 5.54], [2.46, 1.82, 6.65], [11.17, 8.13, 6.65], [8.58, 11.03, 6.92]]}}, "density": {"method": "The volume that VASP's r²SCAN+rVV10 gave after the learned potential's quench.", "known_error": "It was 4% from the measured density (root mean square) in 45 oxide glasses and dense films.", "g_per_cm3": 5.67}, "thermal_conductivity": {"method": "Calculated by the harmonic theory of Allen and Feldman, in r²SCAN+rVV10 without spin, by our plane-wave PAW DFT code. That relaxed the cell's atoms again at its volume, to 0.003 eV/Å, and found its force constants by perturbation theory, at 500 eV and Γ. They were interpolated to 4×4×4 wavevectors, with the long-ranged forces of the Born charges. A mode's diffusivity sums its couplings to the others by the heat flux, and we gave that sum's delta function a Gaussian's standard deviation of 1.1 meV, which is four spacings of the lower half of the modes. The modes have Bose–Einstein statistics, and the structure is frozen at every temperature. Anharmonicity, the long free paths of sound waves, any electrons' heat and a film's interfaces are left out.", "known_error": "It usually reads low, and it failed its check on films. For about 55 bulk oxide glasses at room temperature, it gave a median 0.8 of the measured value, and 0.65 to 1.1 for eight in ten. About a quarter of those were measured as diffusivities, which we multiplied by our own heat capacities. For 19 oxide and nitride films the median was 0.8 too, but that range was 0.5 to 1.6, and it predicted the changes between one laboratory's films no better than assuming none. In–Zn and In–Ga–Zn oxides read 0.45 to 0.75, and no oxide of Hf or Zr could be checked. Other temperatures are nearly unchecked, and the cold values can be much lower still, as Si₃N₄'s was at 100 K.", "at_300_k_w_per_m_k": 0.697, "along_x_y_and_z_at_300_k_w_per_m_k": [0.706, 0.791, 0.593], "by_temperature_w_per_m_k": {"100 K": 0.375, "150 K": 0.502, "200 K": 0.589, "250 K": 0.651, "300 K": 0.697, "400 K": 0.756, "500 K": 0.791, "600 K": 0.813}}, "dielectric_response": {"method": "Perturbation theory in r²SCAN+rVV10 by our DFT code, on a shifted 2×2×2 mesh, with the ions' part from the harmonic modes at Γ. One soft mode can dominate that part in a cell.", "known_error": "These weren't themselves checked against measurements. In 356 oxide cells both constants were a median 2% above those of a method in VASP, whose static constant erred by about 25% against measured oxides. That one was 1.6 to 1.8 times too high for five of nine films with much La or Zr, and only 0.4 to 0.6 of the four highest measured constants, those of Nb₂O₅, SrTa₂O₆, LaLuO₃ and a bismuth borate.", "electronic_dielectric_constant": 4.1, "static_dielectric_constant": 16.7, "mean_born_charges_e": {"O": -2.29, "W": 5.55, "Zr": 5.44}}, "run_times": ["r²SCAN+rVV10 relaxation, perturbation theory with a field and Allen–Feldman sums in our DFT code (102 atoms): 633 s on 16 vCPUs (AMD EPYC)."]}